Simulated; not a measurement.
{"formula": "KV(HPO3)2", "space_group": "Cmc2_1", "property": "phonon spectrum", "method": {"name": "harmonic phonons by finite displacements in r²SCAN+U", "program": "The DFT code for the forces and phonopy 4.13 for the dynamical matrices, with our own scripts for the force constants, their interpolation and the sums", "known_error": "In our tests of r²SCAN on magnetic insulators, mostly with a U, the highest optical frequency at Γ, without any longitudinal shift, was typically 1% from the measured one and at worst 35% (17 crystals), and the entropy, which lacks the spins' part, up to 22% too low (4). Those tests had phonopy's usual interpolation, and not this one, which hasn't been tested against measurement. It's least sure for the softest sound waves, which it can make too stiff or too soft, and so for the displacements, above all in layers, chains or molecules."}, "notes": ["The force constants are from frozen waves at 6 distinct wavevectors, on a superlattice that is at least 10 Å across.", "The LO–TO splitting is from Born charges and ε∞ found by perturbation theory with PBEsol+U, on the crystal as relaxed in PBEsol+U, with a U of 2.4 eV on V, so the longitudinal modes and the highest frequency are less sure than the rest.", "The sums over the modes are given whether or not the crystal survives to each temperature, and leave out anharmonicity, thermal expansion and the spins' part.", "An instability between the calculated wavevectors could be missed, as could a weak one to a uniform strain.", "The Debye temperature is that of a Debye spectrum with the same mean frequency, and can lie far from the usual one, which rests on the sound waves.", "Wavevectors q are in the reciprocal axes of the conventional cell. After ≡ comes the shortest equivalent one.", "The remaining notes are on the crystal's structure and ground state.", "In our tests on oxides, the gap in r²SCAN with a U missed measured ones by 0.5 eV on average, and was about as often too wide as too narrow.", "r²SCAN+U can choose the wrong magnetic order, or give one to a crystal that really has none.", "With a U, an order of the d orbitals can distort a crystal far more than it really does."], "caution": "Some of these results are doubtful; see the notes after them.", "structure": {"cell": {"a": 5.318, "b": 9.311, "c": 12.186}, "sites": [["K", "4a", 0, 0.1646, 0], ["V", "4a", 0, 0.1683, 0.2954], ["H", "4a", 0, 0.1674, 0.5506], ["H", "4a", 0, 0.4984, 0.7386], ["P", "4a", 0, 0.1661, 0.6649], ["P", "4a", 0, 0.4978, 0.8527], ["O", "4a", 0, 0.0089, 0.6975], ["O", "4a", 0, 0.3472, 0.394], ["O", "8b", 0.2358, 0.4175, 0.8924], ["O", "8b", 0.2383, 0.2463, 0.6983]], "relaxed_in": "r²SCAN+U (U = 1 eV on V)", "starting_structure": "a calculated one from the Materials Cloud three-dimensional crystals database, as copied in the data set Massive Atomic Diversity"}, "values": {"has_imaginary_modes": false, "highest_frequency_cm-1": 2557, "optical_frequencies_at_gamma_cm-1": [47, 48, 60, 62, 81, 82, 84, 98, 102, 106, 109, 116, 120, 126, 135, 170, 170, 226, 227, 228, 229, 243, 248, 259, 262, 275, 276, 329, 331, 337, 338, 360, 367, 447, 448, 454, 454, 498, 498, 500, 500, 534, 556, 664, 694, 961, 962, 995, 996, 1016, 1017, 1017, 1020, 1025, 1027, 1039, 1042, 1050, 1053, 1070, 1076, 1078, 1089, 1104, 1106, 2551, 2552, 2556, 2557], "frequencies_at_zone_boundary_cm-1": {"q = (0, 0, 1/2)": [30, 30, 31, 31, 55, 55, 61, 61, 91, 91, 92, 92, 112, 112, 115, 115, 146, 146, 170, 170, 227, 227, 228, 228, 246, 246, 261, 261, 275, 275, 330, 330, 337, 337, 369, 369, 448, 448, 454, 454, 498, 498, 500, 500, 556, 556, 693, 693, 961, 961, 996, 996, 1017, 1017, 1018, 1018, 1026, 1026, 1041, 1041, 1052, 1052, 1077, 1077, 1089, 1089, 1105, 1105, 2552, 2552, 2557, 2557], "q = (1/2, 1/2, 0)": [56, 65, 72, 83, 89, 94, 107, 107, 108, 113, 118, 118, 163, 166, 168, 173, 184, 184, 212, 216, 216, 217, 221, 222, 239, 240, 272, 272, 312, 314, 329, 331, 339, 339, 385, 390, 434, 435, 457, 461, 494, 496, 508, 514, 540, 545, 643, 648, 974, 976, 1012, 1014, 1023, 1025, 1031, 1031, 1031, 1034, 1043, 1047, 1058, 1063, 1081, 1082, 1097, 1102, 1186, 1194, 2551, 2551, 2554, 2554], "q = (1/2, 1/2, 1/2)": [60, 60, 77, 77, 92, 92, 108, 108, 110, 110, 118, 118, 165, 165, 170, 170, 184, 184, 214, 214, 216, 216, 222, 222, 240, 240, 272, 272, 313, 313, 330, 330, 339, 339, 387, 387, 435, 435, 459, 459, 495, 495, 511, 511, 543, 543, 646, 646, 975, 975, 1013, 1013, 1024, 1024, 1031, 1031, 1034, 1034, 1044, 1044, 1061, 1061, 1081, 1081, 1100, 1100, 1190, 1190, 2551, 2551, 2554, 2554], "q = (1, 0, 0) ≡ (0, 1, 0)": [61, 69, 70, 81, 91, 93, 107, 108, 112, 115, 117, 117, 163, 165, 168, 169, 178, 184, 207, 208, 217, 219, 220, 222, 228, 229, 278, 278, 313, 314, 318, 321, 338, 339, 378, 386, 436, 436, 455, 457, 498, 500, 507, 510, 540, 543, 642, 648, 955, 955, 989, 990, 1019, 1022, 1025, 1026, 1031, 1034, 1044, 1048, 1060, 1063, 1076, 1079, 1096, 1101, 1201, 1211, 2551, 2551, 2554, 2555], "q = (1, 0, 1/2) ≡ (0, 1, 1/2)": [65, 65, 76, 76, 92, 92, 107, 107, 114, 114, 117, 117, 165, 165, 168, 168, 181, 181, 208, 208, 219, 219, 220, 220, 229, 229, 278, 278, 313, 313, 319, 319, 338, 338, 382, 382, 436, 436, 456, 456, 499, 499, 509, 509, 541, 541, 645, 645, 955, 955, 990, 990, 1020, 1020, 1025, 1025, 1033, 1033, 1045, 1045, 1062, 1062, 1078, 1078, 1099, 1099, 1206, 1206, 2551, 2551, 2555, 2555]}, "dispersion_cm-1": {"(ζ, 0, 0)": {"ζ = 0": [0, 0, 0, 47, 48, 60, 62, 81, 82, 84, 98, 105, 106, 114, 116, 120, 126, 135, 170, 171, 226, 227, 228, 230, 243, 248, 259, 262, 276, 276, 329, 331, 337, 360, 367, 422, 448, 449, 454, 454, 498, 498, 500, 505, 534, 556, 664, 694, 961, 962, 995, 996, 1016, 1017, 1020, 1025, 1025, 1039, 1042, 1050, 1053, 1066, 1070, 1078, 1089, 1104, 1106, 1172, 2551, 2552, 2556, 2557], "ζ = 1/2*": [73, 82, 96, 96, 99, 100, 106, 106, 116, 120, 147, 147, 153, 153, 161, 164, 170, 175, 192, 195, 203, 208, 232, 236, 241, 245, 277, 279, 308, 313, 326, 327, 348, 348, 367, 370, 442, 443, 457, 463, 496, 497, 508, 509, 541, 543, 643, 648, 974, 976, 1017, 1024, 1025, 1031, 1033, 1034, 1035, 1042, 1044, 1044, 1054, 1058, 1077, 1078, 1094, 1097, 1181, 1191, 2551, 2551, 2554, 2554], "ζ = 1": [61, 69, 70, 81, 91, 93, 107, 108, 112, 115, 117, 117, 163, 165, 168, 169, 178, 184, 207, 208, 217, 219, 220, 222, 228, 229, 278, 278, 313, 314, 318, 321, 338, 339, 378, 386, 436, 436, 455, 457, 498, 500, 507, 510, 540, 543, 642, 648, 955, 955, 989, 990, 1019, 1022, 1025, 1026, 1031, 1034, 1044, 1048, 1060, 1063, 1076, 1079, 1096, 1101, 1201, 1211, 2551, 2551, 2554, 2555]}, "(0, ζ, 0)": {"ζ = 0": [0, 0, 0, 47, 48, 60, 62, 81, 82, 84, 101, 102, 109, 114, 116, 120, 126, 135, 170, 170, 226, 227, 228, 229, 243, 248, 259, 262, 275, 276, 329, 337, 338, 360, 367, 413, 447, 448, 454, 454, 498, 499, 500, 500, 534, 556, 664, 694, 961, 962, 996, 997, 1016, 1017, 1017, 1020, 1025, 1027, 1039, 1042, 1050, 1070, 1076, 1078, 1082, 1091, 1106, 1201, 2551, 2552, 2556, 2557], "ζ = 1/2*": [45, 64, 69, 75, 77, 90, 96, 102, 104, 110, 111, 120, 134, 136, 140, 142, 143, 146, 188, 188, 212, 217, 222, 228, 232, 234, 278, 280, 286, 293, 327, 329, 354, 357, 370, 392, 443, 444, 453, 458, 497, 499, 504, 506, 537, 548, 653, 666, 959, 959, 990, 993, 1018, 1020, 1025, 1026, 1027, 1032, 1040, 1050, 1055, 1067, 1076, 1078, 1086, 1091, 1164, 1208, 2551, 2552, 2556, 2556], "ζ = 1": [61, 69, 70, 81, 91, 93, 107, 108, 112, 115, 117, 117, 163, 165, 168, 169, 178, 184, 207, 208, 217, 219, 220, 222, 228, 229, 278, 278, 313, 314, 318, 321, 338, 339, 378, 386, 436, 436, 455, 457, 498, 500, 507, 510, 540, 543, 642, 648, 955, 955, 989, 990, 1019, 1022, 1025, 1026, 1031, 1034, 1044, 1048, 1060, 1063, 1076, 1079, 1096, 1101, 1201, 1211, 2551, 2551, 2554, 2555]}, "(0, 0, ζ)": {"ζ = 0": [0, 0, 0, 47, 48, 60, 62, 81, 82, 84, 98, 102, 106, 109, 116, 120, 135, 153, 170, 170, 226, 227, 228, 229, 245, 248, 259, 262, 275, 276, 330, 331, 337, 338, 367, 369, 447, 448, 454, 454, 498, 498, 500, 500, 554, 556, 690, 694, 961, 962, 995, 996, 1016, 1017, 1017, 1020, 1025, 1027, 1039, 1042, 1050, 1053, 1076, 1078, 1087, 1089, 1104, 1106, 2551, 2552, 2557, 2557], "ζ = 1/4*": [16, 16, 28, 42, 43, 61, 62, 75, 84, 86, 96, 98, 108, 111, 115, 119, 139, 152, 170, 170, 226, 228, 228, 229, 245, 248, 260, 262, 275, 276, 330, 331, 337, 337, 368, 369, 447, 448, 454, 454, 498, 498, 500, 500, 554, 556, 691, 694, 961, 961, 995, 996, 1017, 1017, 1018, 1019, 1025, 1026, 1040, 1042, 1051, 1053, 1076, 1078, 1088, 1089, 1105, 1106, 2552, 2552, 2557, 2557], "ζ = 1/2": [30, 30, 31, 31, 55, 55, 61, 61, 91, 91, 92, 92, 112, 112, 115, 115, 146, 146, 170, 170, 227, 227, 228, 228, 246, 246, 261, 261, 275, 275, 330, 330, 337, 337, 369, 369, 448, 448, 454, 454, 498, 498, 500, 500, 556, 556, 693, 693, 961, 961, 996, 996, 1017, 1017, 1018, 1018, 1026, 1026, 1041, 1041, 1052, 1052, 1077, 1077, 1089, 1089, 1105, 1105, 2552, 2552, 2557, 2557]}}, "density_of_states": {"bin_width_cm-1": 200, "percent_of_modes": [27, 23, 14, 3, 4, 24, 0, 0, 0, 0, 0, 0, 6]}, "mean_frequency_cm-1": 618, "mean_frequency_by_element_cm-1": {"K": 107, "V": 299, "H": 1488, "P": 587, "O": 477}, "debye_temperature_of_the_mean_frequency_K": 1186, "widest_gap_cm-1": 1339, "branch_groups": [{"branches": 26, "range_cm-1": [0, 250], "kinetic_energy_percent": {"O": 53, "K": 23, "P": 16}}, {"branches": 10, "range_cm-1": [259, 422], "kinetic_energy_percent": {"O": 56, "V": 35}}, {"branches": 4, "range_cm-1": [434, 466], "kinetic_energy_percent": {"O": 69, "P": 21}}, {"branches": 4, "range_cm-1": [493, 514], "kinetic_energy_percent": {"O": 72, "P": 17}}, {"branches": 2, "range_cm-1": [534, 556], "kinetic_energy_percent": {"O": 53, "P": 42}}, {"branches": 2, "range_cm-1": [640, 694], "kinetic_energy_percent": {"O": 62, "P": 33}}, {"branches": 20, "range_cm-1": [955, 1212], "kinetic_energy_percent": {"O": 43, "H": 37, "P": 20}}, {"branches": 4, "range_cm-1": [2551, 2557], "kinetic_energy_percent": {"H": 97}}], "zero_point_energy_meV_per_atom": 115.0, "vibrational_free_energy_meV_per_atom": {"50 K": 115, "100 K": 113, "200 K": 105, "298 K": 90, "600 K": 16, "1000 K": -130}, "vibrational_entropy_J_per_K_mol_atoms": {"50 K": 1.4, "100 K": 4.9, "200 K": 11.5, "298 K": 17.0, "600 K": 29.4, "1000 K": 40.3}, "isochoric_heat_capacity_J_per_K_mol_atoms": {"50 K": 3.1, "100 K": 7.1, "200 K": 12.1, "298 K": 15.1, "600 K": 20.2, "1000 K": 22.6}, "isochoric_specific_heat_at_298_K_J_per_g_K": 0.725, "mean_on_site_force_constant_N_per_m": {"K": 29, "V": 329, "H": 165, "P": 960, "O": 334}, "rms_displacement_along_one_axis_at_298_K_Å": {"K": 0.139, "V": 0.083, "H": 0.16, "P": 0.081, "O": 0.12}, "rms_displacement_along_one_axis_at_0_K_Å": {"K": 0.065, "V": 0.041, "H": 0.128, "P": 0.043, "O": 0.065}, "rms_displacement_by_axis_at_298_K_Å": {"K": {"a": 0.14, "b": 0.142, "c": 0.134}, "V": {"a": 0.068, "b": 0.07, "c": 0.104}, "H": {"a": 0.176, "b": 0.177, "c": 0.121}, "P": {"a": 0.075, "b": 0.077, "c": 0.092}, "O": {"a": 0.11, "b": 0.111, "c": 0.137}}}, "ground_state": {"method": "r²SCAN+U", "program": "dft", "energy_above_hull_meV_per_atom": 0, "magnetic_order": "ferromagnetic", "kind_of_order_is_decided_in_this_method": false}, "notes_on_the_results": {"notes": ["For the interpolation, each force constant, apart from the dipoles' part, which is summed by Ewald's method, is shared among its pair's periodic images, with weights that fall as the seventh power of their distance, and the shares are then adjusted to meet Born and Huang's conditions of rotational invariance and zero stress. That leaves the modes at the superlattice's own wavevectors as they were calculated.", "The optical frequencies at Γ are without the shift of the longitudinal modes, which takes none above the highest.", "The zone's boundary is listed only where a wave doubles the cell. The softest mode there has 41% of its kinetic energy on O, 25% on P, 21% on V and 12% on K, and moves the atoms mostly along b.", "The forces are those of its calculated ferromagnetic order at 0 K.", "Its d or f orbitals are ordered, and how its modes split depends on which of their states the search found.", "The dispersion's lines are in the reciprocal axes of the conventional cell, and run from Γ up to the wave that doubles the primitive cell. A point with * is interpolated, which is least sure for the lowest branches, and can make a real mode imaginary, or an imaginary one real. At ζ = 0 the longitudinal modes have their shift for that direction.", "The remaining notes are on the crystal's structure and ground state.", "The crystal's relaxation began in space group P6_3mc with 24 atoms in the primitive cell, and didn't keep that symmetry.", "The magnetic order is undecided, since the lowest states are too close to rank with confidence.", "The gap depends on the order: in r²SCAN+U and on the same k-points, another state, with opposed spins and no net moment, has a gap that is 0.33 eV wider."]}, "run_times": {"this_property": ["r²SCAN+U single point, 184 runs (spin-polarised): from 24 s (24 atoms, 96 k-points) to 2.5 min (48 atoms, 48 k-points) on 16 vCPUs, summing to 4.8 h.", "PBEsol+U single point, 4 runs (24 atoms, spin-polarised): from 11 s (16 k-points, light settings) to 21 s (30 k-points) on 4 vCPUs (AMD EPYC), summing to 64 s.", "PBEsol+U search for the lowest filling of the orbitals, 2 runs (24 atoms, 12 k-points, spin-polarised, light settings): 12 s to 1.7 min each on 4 vCPUs (AMD EPYC).", "PBEsol+U relaxation, 2 runs (24 atoms, spin-polarised): 18 s (147 k-points, 2 steps) and 30 s (30 k-points, 10 steps) on 16 vCPUs (AMD EPYC).", "PBEsol+U single point with band energies, 2 runs (24 atoms, 147 k-points, spin-polarised): 15 s (bands at 8 k-points) and 29 s (bands at 59 k-points) on 16 vCPUs (AMD EPYC).", "PBEsol+U DFPT permittivity and Born charges with their ground state (24 atoms, 80 k-points, further k-points of its own for the field's response, spin-polarised): 2.8 min on 16 vCPUs (AMD EPYC).", "phonopy, phonon spectrum and thermal properties from given force constants (24 atoms): 8 s on 4 vCPUs (AMD EPYC).", "phonopy, phonon spectrum and thermal properties from given force constants (24 atoms): 74 s on 1 vCPU (Intel Xeon).", "phonopy, phonon density of states from given force constants (24 atoms): 23 s on 1 vCPU (Intel Xeon).", "phonopy, phonon dispersion from given force constants (24 atoms): 1 s on 1 vCPU (Intel Xeon).", "Together these used 78 vCPU-hours."]}}